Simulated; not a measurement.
{"material": "I4₁md TaP(103) on P6₃/mmc Ti₂AlC(0001)", "family": "joints between two conductors", "design": {"substrate": "Ti2AlC", "film": "TaP", "fit": 1}, "method": "One abrupt interface between two stoichiometric slabs in vacuum, at 0 K, with the film strained to the substrate. Indices are on the axes of each space group's standard setting. Each crystal was relaxed beforehand in r²SCAN+rVV10 in VASP. The learned potential PET-MAD ranked its faces and endings, and with D3 chose the arrangement, and but for magnetic metals and some other magnets set the film's thinning and inner displacements and each slab's far face, which DFT holds as they are. r²SCAN+rVV10 in our DFT code (PAW, 480 eV, dipole correction) relaxed up to 6 Å on each side of the interface, and the same atoms of each slab alone, for up to three pairs of endings. The values are those of the pair with the highest work of separation less the cost of its two cuts, which is the potential's less what the bare slabs gain in DFT.", "check_against_measurements": {"summary": "The works were compared with published values for 30 pairs. The 6 pairs of solid elements, whose values rest on estimated surface energies, were 0.27 J/m² off (root mean square), but the 24 of a metal on a carbide, nitride or boride, mostly measured as liquid drops and then raised by 28% (the median by which the solid metals' calculated surface energies exceed their liquids' measured surface tensions), were 1.3 J/m² too high on average, and their differences hardly beat predicting none (1.15 against 1.26 J/m²). The work functions of 41 faces, nearly all of elements, were 0.31 eV off, and 0.11 eV too low on average. Works between other compounds, and the distance, are unchecked. About a fifth of the library was added after this comparison: most of its magnets, ordered alloys and semimetals, every crystal of over 24 atoms, and those with Pr, Nd or a noble gas.", "properties": {"work of separation": {"bar": "missed, with an error in a change of 1.18 J/m², against a bar of 0.45 and 1.44 for predicting no change", "least_change_taken_as_resolved": "1.45 J/m²"}, "contact potential": {"bar": "missed, with an error in a change of 0.41 eV, against a bar of 0.30 and 0.82 for predicting no change", "least_change_taken_as_resolved": "0.45 eV"}}}, "warnings": ["Nothing tests how far the two crystals would react in time, or whether this interface could be grown. Other faces, endings or oxygen contents can give very different values."], "caution": "Some of these results are doubtful; see the notes after them.", "substrate": {"formula": "Ti2AlC", "space_group": "P6_3/mmc", "lattice_lengths_A": [3.052, 3.052, 13.682], "face": "(0001)", "cells_in_the_ending": 1, "outer_planes_before_relaxing": "Ti, C at 1.1 Å, Ti at 2.3 Å", "on_the_relaxed_bare_face": "each element's outermost atom lies at a depth of 0.0 Å for Ti, 1.1 Å for C and 4.6 Å for Al", "bare_work_function_eV": 4.82}, "film": {"formula": "TaP", "space_group": "I4_1md", "lattice_lengths_A": [3.318, 3.318, 11.35], "face": "(103)", "cells_in_the_ending": 1, "outer_planes_before_relaxing": "P, TaP at 0.6 Å, Ta at 1.2 Å, P at 2.5 Å", "on_the_relaxed_bare_face": "each element's outermost atom lies at a depth of 0.0 Å for P and 0.7 Å for Ta", "note": "The lattice lengths are the unstrained crystal's, and the bare levels the strained film's.", "bare_work_function_eV": 4.97}, "fit": "4 cells of TaP(103) on 13 of Ti₂AlC(0001), with [31-1] along [5-4-10], in 104.9 Å² and 184 atoms; the film is strained by +4.5% and +0.2% in the plane and −1.1% along its normal", "values": {"work_of_separation_J_per_m2": 4.34, "shortest_distance_across_A": 2.32, "contact_potential_eV": 0.16}, "standard_errors": {}, "definitions": {"work_of_separation_J_per_m2": "The energy to part the interface into two relaxed slabs, with the film still strained.", "shortest_distance_across_A": "The shortest distance between an atom of the substrate and one of the film.", "contact_potential_eV": "The film's work function less the substrate's, on the bare faces that join."}, "search": ["the learned potential PET-MAD, with D3's dispersion, relaxed 32 placings of 2 pairs of endings, and has a work of separation of 4.63 J/m² for this one", "Ti₂AlC ends, before relaxing and in one cell of its face, in Ti, C at 1.1 Å, Ti at 2.3 Å", "TaP ends, before relaxing and in one cell of its face, in P, TaP at 0.6 Å, Ta at 1.2 Å, P at 2.5 Å"], "other_endings": [], "bonding": "shortest distance across 2.32 Å (P–Ti, the film's atom first); contacts within 1.17 times their covalent radii and 0.7 Å of both atoms' shortest: P–Ti 18.1 per nm² at 2.32–3.06 Å, Ta–Ti 10.5 per nm² at 2.73–3.30 Å", "structure": {"cell_A": [[-1.526, 7.929, 0.0], [-12.208, -5.286, 0.0], [0.0, 0.0, 38.4]], "symbols": "Al Ti C Ti Al Ti C Ti Al Ti C Ti Al Ti C Ti Al Ti C Ti Al Ti C Ti Al Ti C Ti Al Ti C Ti Al Ti C Ti Al Ti C Ti Al Ti C Ti Al Ti C Ti Al Ti C Ti Al Ti C Ti Al Ti C Ti Al Ti C Ti Al Ti C Ti Al Ti C Ti Al Ti C Ti Al Ti C Ti Al Ti C Ti Al Ti C Ti Al Ti C Ti Al Ti C Ti Al Ti C Ti Al Ti C Ti Ta Ta P P Ta Ta P P Ta Ta P P Ta Ta P P Ta Ta P P Ta Ta P P Ta Ta P P Ta Ta P P Ta Ta P P Ta Ta P P Ta Ta P P Ta Ta P P Ta Ta P P Ta Ta P P Ta Ta P P Ta Ta P P Ta Ta P P Ta Ta P P Ta Ta P P Ta Ta P P", "substrate_atoms": 104, "positions_from_the_learned_potential_A": [[-10.68, -0.88, 7.29], [-9.15, -1.76, 9.52], [-10.68, -2.64, 10.69], [-10.68, -0.88, 11.83], [-9.16, -1.76, 14.08], [-10.69, -0.84, 16.4], [-10.7, -2.57, 17.49], [-9.16, -1.74, 18.72], [-12.2, 1.76, 7.29], [-10.68, 0.88, 9.52], [-12.21, -0.0, 10.69], [-12.21, 1.76, 11.83], [-10.68, 0.88, 14.08], [-12.2, 1.77, 16.34], [-12.21, 0.01, 17.56], [-10.76, 0.91, 18.74], [-7.62, -0.88, 7.29], [-6.1, -1.76, 9.52], [-7.63, -2.64, 10.69], [-7.63, -0.88, 11.83], [-6.1, -1.76, 14.08], [-7.66, -0.88, 16.35], [-7.63, -2.63, 17.47], [-6.02, -1.77, 18.52], [-9.15, 1.76, 7.29], [-7.63, 0.88, 9.52], [-9.15, -0.0, 10.69], [-9.15, 1.76, 11.83], [-7.63, 0.88, 14.08], [-9.16, 1.75, 16.37], [-9.16, 0.03, 17.59], [-7.58, 0.88, 18.67], [-9.15, -3.53, 7.29], [-9.15, 3.52, 9.52], [-10.68, 2.64, 10.69], [-9.15, -3.52, 11.83], [-9.16, 3.52, 14.08], [-9.17, -3.49, 16.33], [-10.7, 2.66, 17.49], [-9.15, 3.55, 18.57], [-6.1, 1.76, 7.29], [-4.58, 0.88, 9.52], [-6.1, -0.0, 10.69], [-6.1, 1.76, 11.83], [-4.58, 0.88, 14.08], [-6.1, 1.75, 16.33], [-6.1, -0.01, 17.45], [-4.54, 0.81, 18.55], [-7.62, 4.4, 7.29], [-6.1, 3.52, 9.52], [-7.63, 2.64, 10.69], [-7.63, 4.4, 11.83], [-6.1, 3.52, 14.08], [-7.63, 4.37, 16.31], [-7.61, 2.63, 17.51], [-6.02, 3.48, 18.65], [-3.05, 1.76, 7.29], [-1.52, 0.88, 9.52], [-3.05, -0.0, 10.69], [-3.05, 1.76, 11.83], [-1.53, 0.88, 14.08], [-3.03, 1.75, 16.33], [-3.05, -0.06, 17.41], [-1.61, 0.84, 18.62], [-4.57, 4.4, 7.29], [-3.05, 3.52, 9.52], [-4.58, 2.64, 10.69], [-4.58, 4.4, 11.83], [-3.05, 3.52, 14.08], [-4.55, 4.37, 16.31], [-4.55, 2.61, 17.45], [-3.09, 3.48, 18.68], [-4.57, -0.88, 7.29], [-4.58, 6.17, 9.52], [-6.1, 5.29, 10.69], [-4.58, -0.88, 11.83], [-4.58, 6.17, 14.08], [-4.58, -0.91, 16.27], [-6.08, 5.23, 17.36], [-4.6, 6.08, 18.58], [-12.2, -3.53, 7.29], [-10.68, -4.41, 9.52], [-13.73, 2.64, 10.69], [-12.21, -3.52, 11.83], [-10.68, -4.41, 14.08], [-12.23, -3.48, 16.35], [-0.04, 0.03, 17.42], [-10.75, -4.32, 18.52], [-1.52, 4.4, 7.29], [-12.21, -1.76, 9.52], [-1.52, 2.64, 10.69], [-1.52, 4.4, 11.83], [-12.21, -1.76, 14.08], [-1.5, 4.4, 16.39], [-1.53, 2.64, 17.53], [-12.22, -1.78, 18.83], [-3.05, 7.05, 7.29], [-1.52, 6.17, 9.52], [-3.05, 5.29, 10.69], [-3.05, 7.05, 11.83], [-1.53, 6.17, 14.08], [-3.05, 7.01, 16.31], [-3.02, 5.25, 17.49], [-1.51, 6.28, 18.62], [-12.08, 2.09, 30.97], [-11.94, -2.58, 30.66], [-9.81, 1.0, 31.11], [-9.71, -3.59, 30.38], [-11.24, 0.11, 29.04], [-11.03, -4.71, 28.41], [-12.04, -2.27, 28.31], [-10.3, 2.15, 27.77], [-10.35, -2.01, 26.49], [-11.68, 1.13, 25.92], [-11.15, -4.4, 25.89], [-12.48, -1.27, 25.3], [-10.99, 3.77, 24.08], [-10.79, -0.98, 23.42], [-11.8, 1.38, 23.44], [-11.57, -3.35, 22.95], [-10.05, 1.62, 21.66], [-9.89, -3.2, 21.14], [-10.76, -0.78, 20.78], [-12.14, 2.29, 20.48], [-2.92, 6.05, 30.97], [-2.79, 1.38, 30.66], [-12.86, -0.32, 31.11], [-0.55, 0.38, 30.38], [-2.09, 4.08, 29.04], [-1.88, -0.75, 28.41], [-2.89, 1.69, 28.31], [-13.36, 0.83, 27.77], [-1.19, 1.95, 26.49], [-2.52, 5.09, 25.92], [-1.99, -0.44, 25.89], [-3.32, 2.7, 25.28], [-1.82, 7.75, 24.05], [-1.63, 2.99, 23.39], [-2.63, 5.37, 23.4], [-2.42, 0.62, 22.87], [-13.1, 0.25, 21.56], [-0.58, 0.8, 21.16], [-1.71, 3.18, 20.82], [-3.07, 6.53, 20.49], [-5.97, 4.73, 30.97], [-5.84, 0.06, 30.66], [-3.7, 3.64, 31.11], [-3.6, -0.94, 30.38], [-5.14, 2.76, 29.04], [-4.93, -2.07, 28.41], [-5.94, 0.37, 28.31], [-4.2, 4.79, 27.77], [-4.25, 0.63, 26.49], [-5.57, 3.77, 25.92], [-5.05, -1.76, 25.89], [-6.35, 1.39, 25.3], [-4.88, 6.45, 24.03], [-4.69, 1.69, 23.36], [-5.67, 4.07, 23.41], [-5.49, -0.7, 22.88], [-4.01, 4.35, 21.51], [-3.79, -0.44, 21.07], [-4.79, 2.01, 20.73], [-6.22, 5.2, 20.47], [-9.03, 3.41, 30.97], [-8.89, -1.26, 30.66], [-6.75, 2.32, 31.11], [-6.65, -2.26, 30.38], [-8.19, 1.44, 29.04], [-7.98, -3.39, 28.41], [-8.99, -0.95, 28.31], [-7.25, 3.47, 27.77], [-7.3, -0.69, 26.49], [-8.63, 2.45, 25.92], [-8.1, -3.08, 25.89], [-9.44, 0.06, 25.32], [-7.92, 5.13, 24.07], [-7.74, 0.34, 23.48], [-8.71, 2.74, 23.49], [-8.56, -2.06, 22.96], [-7.04, 2.99, 21.6], [-6.92, -1.79, 21.15], [-7.84, 0.59, 21.05], [-9.22, 3.83, 20.87]], "relaxed_positions_A": [[-10.68, -0.88, 7.29], [-9.15, -1.76, 9.52], [-10.68, -2.64, 10.69], [-10.68, -0.88, 11.83], [-9.16, -1.76, 14.08], [-10.68, -0.84, 16.42], [-10.69, -2.58, 17.51], [-9.17, -1.76, 18.75], [-12.2, 1.76, 7.29], [-10.68, 0.88, 9.52], [-12.21, -0.0, 10.69], [-12.21, 1.76, 11.83], [-10.68, 0.88, 14.08], [-12.2, 1.77, 16.34], [-12.21, 0.0, 17.57], [-10.77, 0.91, 18.76], [-7.62, -0.88, 7.29], [-6.1, -1.76, 9.52], [-7.63, -2.64, 10.69], [-7.63, -0.88, 11.83], [-6.1, -1.76, 14.08], [-7.65, -0.87, 16.37], [-7.63, -2.62, 17.5], [-6.02, -1.76, 18.55], [-9.15, 1.76, 7.29], [-7.63, 0.88, 9.52], [-9.15, -0.0, 10.69], [-9.15, 1.76, 11.83], [-7.63, 0.88, 14.08], [-9.16, 1.76, 16.4], [-9.16, 0.02, 17.61], [-7.59, 0.89, 18.71], [-9.15, -3.53, 7.29], [-9.15, 3.52, 9.52], [-10.68, 2.64, 10.69], [-9.15, -3.52, 11.83], [-9.16, 3.52, 14.08], [-9.16, -3.49, 16.35], [-10.7, 2.66, 17.51], [-9.16, 3.55, 18.62], [-6.1, 1.76, 7.29], [-4.58, 0.88, 9.52], [-6.1, -0.0, 10.69], [-6.1, 1.76, 11.83], [-4.58, 0.88, 14.08], [-6.11, 1.75, 16.35], [-6.1, 0.0, 17.48], [-4.55, 0.81, 18.59], [-7.62, 4.4, 7.29], [-6.1, 3.52, 9.52], [-7.63, 2.64, 10.69], [-7.63, 4.4, 11.83], [-6.1, 3.52, 14.08], [-7.64, 4.37, 16.34], [-7.6, 2.64, 17.54], [-6.02, 3.51, 18.68], [-3.05, 1.76, 7.29], [-1.52, 0.88, 9.52], [-3.05, -0.0, 10.69], [-3.05, 1.76, 11.83], [-1.53, 0.88, 14.08], [-3.03, 1.75, 16.35], [-3.05, -0.06, 17.42], [-1.59, 0.81, 18.63], [-4.57, 4.4, 7.29], [-3.05, 3.52, 9.52], [-4.58, 2.64, 10.69], [-4.58, 4.4, 11.83], [-3.05, 3.52, 14.08], [-4.55, 4.36, 16.33], [-4.55, 2.6, 17.47], [-3.07, 3.48, 18.7], [-4.57, -0.88, 7.29], [-4.58, 6.17, 9.52], [-6.1, 5.29, 10.69], [-4.58, -0.88, 11.83], [-4.58, 6.17, 14.08], [-4.57, -0.9, 16.29], [-6.08, 5.24, 17.38], [-4.59, 6.08, 18.6], [-12.2, -3.53, 7.29], [-10.68, -4.41, 9.52], [-13.73, 2.64, 10.69], [-12.21, -3.52, 11.83], [-10.68, -4.41, 14.08], [-12.23, -3.48, 16.36], [-0.03, 0.02, 17.42], [-10.74, -4.34, 18.56], [-1.52, 4.4, 7.29], [-12.21, -1.76, 9.52], [-1.52, 2.64, 10.69], [-1.52, 4.4, 11.83], [-12.21, -1.76, 14.08], [-1.49, 4.4, 16.41], [-1.53, 2.64, 17.55], [-12.22, -1.78, 18.83], [-3.05, 7.05, 7.29], [-1.52, 6.17, 9.52], [-3.05, 5.29, 10.69], [-3.05, 7.05, 11.83], [-1.53, 6.17, 14.08], [-3.05, 7.01, 16.32], [-3.02, 5.24, 17.49], [-1.51, 6.28, 18.64], [-12.07, 2.07, 31.02], [-11.93, -2.6, 30.71], [-9.8, 0.98, 31.16], [-9.7, -3.6, 30.43], [-11.23, 0.1, 29.09], [-11.03, -4.73, 28.46], [-12.04, -2.29, 28.36], [-10.29, 2.13, 27.82], [-10.34, -2.03, 26.54], [-11.67, 1.11, 25.97], [-11.14, -4.42, 25.94], [-12.47, -1.28, 25.34], [-10.98, 3.76, 24.11], [-10.78, -0.97, 23.45], [-11.79, 1.38, 23.47], [-11.57, -3.34, 22.98], [-10.03, 1.62, 21.67], [-9.88, -3.18, 21.17], [-10.76, -0.77, 20.81], [-12.16, 2.28, 20.52], [-2.91, 6.03, 31.02], [-2.78, 1.37, 30.71], [-12.85, -0.34, 31.16], [-0.54, 0.36, 30.43], [-2.08, 4.06, 29.09], [-1.87, -0.76, 28.46], [-2.88, 1.67, 28.36], [-13.35, 0.81, 27.82], [-1.19, 1.94, 26.54], [-2.51, 5.08, 25.97], [-1.99, -0.46, 25.94], [-3.31, 2.68, 25.33], [-1.82, 7.75, 24.08], [-1.64, 2.99, 23.43], [-2.63, 5.37, 23.45], [-2.42, 0.62, 22.91], [-13.13, 0.26, 21.58], [-0.59, 0.82, 21.17], [-1.72, 3.22, 20.85], [-3.07, 6.56, 20.51], [-5.97, 4.71, 31.02], [-5.83, 0.04, 30.71], [-3.69, 3.63, 31.16], [-3.59, -0.96, 30.43], [-5.13, 2.74, 29.09], [-4.92, -2.09, 28.46], [-5.93, 0.35, 28.36], [-4.19, 4.78, 27.82], [-4.24, 0.62, 26.54], [-5.56, 3.76, 25.97], [-5.04, -1.78, 25.94], [-6.34, 1.37, 25.35], [-4.88, 6.45, 24.07], [-4.68, 1.68, 23.4], [-5.66, 4.06, 23.44], [-5.47, -0.71, 22.92], [-4.01, 4.38, 21.53], [-3.79, -0.42, 21.08], [-4.8, 2.04, 20.76], [-6.23, 5.22, 20.51], [-9.02, 3.39, 31.02], [-8.88, -1.28, 30.71], [-6.74, 2.31, 31.16], [-6.65, -2.28, 30.43], [-8.18, 1.42, 29.09], [-7.97, -3.41, 28.46], [-8.98, -0.97, 28.36], [-7.24, 3.45, 27.82], [-7.29, -0.71, 26.54], [-8.62, 2.43, 25.97], [-8.09, -3.1, 25.94], [-9.43, 0.05, 25.37], [-7.92, 5.12, 24.1], [-7.73, 0.33, 23.51], [-8.71, 2.72, 23.53], [-8.57, -2.05, 23.03], [-7.05, 2.98, 21.63], [-6.93, -1.8, 21.18], [-7.83, 0.6, 21.07], [-9.22, 3.83, 20.93]], "largest_force_eV_per_A": 0.016}, "notes_on_the_results": {"warnings": ["TaP has few states at its Fermi level, which its faces, strain or doping can therefore move, and it's calculated without spin–orbit coupling."]}, "run_times": ["structure search with the learned potential PET-MAD and D3 (184 atoms): 145 s on 16 vCPUs (Intel Xeon).", "r²SCAN+rVV10 relaxation of a slab in our DFT code, 3 runs (80 to 184 atoms): 46 to 353 s each on 16 vCPUs (AMD EPYC).", "r²SCAN+rVV10 single point of a slab in our DFT code (184 atoms): 556 s on 60 vCPUs (Intel Xeon).", "r²SCAN+rVV10 single point of a slab in our DFT code, 2 runs (80 to 104 atoms): 68 to 427 s each on 16 vCPUs (AMD EPYC, Intel Xeon)."]}